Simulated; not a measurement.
{"material": "Er on CdS(10-10)", "family": "semiconductors under one contact", "design": {"semiconductor": "CdS", "face": "(10-10)", "contact": "Er"}, "name": "Er on CdS(10-10)", "semiconductor": "CdS", "semiconductor_face": "(10-10)", "contact": "Er", "contact_structure": "hcp", "contact_space_group": "P6_3/mmc", "spin": "none, so any magnetic order is left out", "terminating_element": null, "segregated_element": null, "method": "Periodic cells of alternating semiconductor and contact, each with two interfaces and its own orientation of the contact, which takes the strain. The learned potential PET-MAD chose each cell's endings and arrangement. Our DFT code then relaxed all but the semiconductor's middle in r²SCAN (PAW, 480 eV). A barrier joins r²SCAN's Fermi level to the bulk's HSE06 band edges through the electrostatic potential in that middle, with spin–orbit coupling in the valence edge. It and the interface energy are means of the cell's two interfaces. The interface energy is against the bulk semiconductor and the strained contact, whose strain energy is the learned potential's, at the chemical potentials given, which are in the middle of any range that is left free, and against the pure element for any added atoms. That with no reservoir has each cell at the potentials that favour it least, of those that the two crystals allow. A relaxation has settled once its forces are under 0.12 eV/Å and the next step promises under 0.03 eV, or once they are under 0.35 eV/Å and two steps have gained under 0.03 eV.", "check_against_measurements": {"summary": "The calculated electron barriers were compared with 84 published values, for cleanly laid metals and a few silicides on 16 semiconductors, and their difference between two semiconductors under one contact was 0.42 eV off (root mean square), or 0.38 eV without two partly finished cases. Diamond, SiC, GaN and ZnO were then set aside, as their barriers had been 0.6 to 1.2 eV off in separate checks of changing the contact, and on the other eleven it was 0.30 eV off, against 0.58 eV for predicting none, with barriers that were 0.16 eV too low on average, and nearly 0.4 eV on ZnS, ZnTe and CdTe. The difference between two contacts on one III–V crystal was worse than predicting none, and so was that between two nitrides or other such compounds on Si or Ge. On Ge, counting a later comparison, six of the seven contacts that were calculated under 0.35 eV measure 0.49 to 0.60. The ordered alloys, InAs, GaSb, AlSb, AlP, BP, BAs, BeTe, CdSe, the polar faces of CdS, compound contacts on any of these but Si and Ge, hole barriers, interface energies and the effect of changing the face are unchecked.", "properties": {"electron barrier": {"bar": "missed, with an error in a change of 0.42 eV, against a bar of 0.40 and 1.50 for predicting no change, once two partly finished cases are counted", "least_change_taken_as_resolved": "0.45 eV"}}, "failed": {"a barrier's change between two contacts on one III–V crystal": "an error in a change of 0.22 eV, against a bar of 0.40 and 0.17 for predicting no change", "a barrier's change between two nitrides or other such compounds on Si or Ge": "an error in a change of 0.36 eV, against a bar of 0.40 and 0.26 for predicting no change"}}, "known_limit": "Where our DFT code holds a lanthanide's 4f shell in the core, it uses pslibrary's PAW files with an added f projector. That projector was set by agreement with VASP, so a repeat in VASP isn't wholly independent.", "notes": ["the 4f electrons of Er are held in the core, as for a trivalent atom", "every interface is clean and at 0 K; the search lets the outer 3 to 4 Å of each crystal mix, which for a reactive metal can take up most or all of the contact, as that may be only 11 Å thick", "the search is short and can miss the lowest arrangement, and the barriers have no image lowering or band bending", "the k-mesh is shifted to leave out the zone's centre, so states at a band's very edge aren't sampled; a negative barrier means that the Fermi level lies in the band, and its size is rough", "VASP supplied the band edges' small steps from the k-mesh to the true extrema, and the spin–orbit shift", "the learned potential was given Y in place of Er"], "caution": "Some of these results are doubtful; see the notes after them.", "electron_barrier_eV": -0.12, "hole_barrier_eV": 2.29, "hse06_band_gap_eV": 2.16, "interface_energy_J_per_m2": -4.26, "interface_energy_with_no_reservoir_J_per_m2": -3.76, "values_are": "means over the cells", "cells_without_a_result": 0, "barrier_standard_error_eV": 0.39, "barrier_standard_error_is": "from the difference between a cell's two interfaces", "chemical_potentials_against_the_elements_eV": {"Cd": -0.81, "S": -0.81, "Er": 0.0}, "cells": [{"contact_face": "(10-11)", "contact_strains_percent": [-1.4, -5.4], "area_angstrom2": 84.8, "formula": "Cd38Er40S46", "electron_barrier_eV": -0.13, "hole_barrier_eV": 2.29, "interface_energy_J_per_m2": -4.13, "rough_electron_barriers_at_the_semiconductors_upper_and_lower_faces_from_the_field_in_its_middle_eV": [-0.8, 0.54], "depth_of_the_deepest_atom_whose_bonding_differs_from_the_bulks_angstrom": 3.7, "k_mesh": [4, 2, 1], "largest_force_eV_per_angstrom": 0.104, "relaxation_settled": true, "thickest_mixed_layer_angstrom": 6.4, "contact_atoms": 40, "contact_atoms_over_3.6_angstrom_from_the_semiconductors": 7, "structure_from_the_learned_potential": {"lattice_angstrom": [[0.0, 6.778, 0.0], [-12.511, 0.0, 0.0], [-0.66, -3.291, 38.067]], "species": ["Er", "Er", "Er", "Er", "S", "S", "S", "S", "S", "S", "Er", "Er", "Er", "Er", "Er", "Er", "S", "S", "Cd", "Cd", "Cd", "Cd", "Er", "Er", "Cd", "Cd", "Cd", "S", "S", "S", "Cd", "S", "Cd", "S", "Cd", "S", "Cd", "S", "Cd", "S", "Cd", "S", "Cd", "S", "Cd", "S", "Cd", "S", "Cd", "S", "Cd", "S", "Cd", "S", "Cd", "S", "Cd", "S", "Cd", "S", "Cd", "S", "Cd", "S", "Cd", "S", "Cd", "S", "Cd", "S", "Cd", "S", "Cd", "S", "Cd", "S", "Cd", "S", "S", "Cd", "S", "Cd", "S", "Cd", "Er", "Er", "Er", "Cd", "S", "Cd", "Cd", "S", "S", "Er", "Er", "Er", "Er", "Er", "Cd", "S", "Er", "S", "S", "S", "Er", "Er", "Er", "Er", "Er", "Er", "Er", "S", "Er", "Er", "Er", "Er", "Er", "Er", "Er", "Er", "Er", "Er", "Er", "Er"], "cartesian_positions_angstrom": [[-0.459, 1.429, -16.447], [-6.284, 4.36, -16.272], [-6.485, 1.178, -15.521], [-12.515, 5.098, -15.333], [-11.57, 0.695, -14.247], [-5.823, 5.549, -13.897], [-2.311, 1.541, -13.928], [-10.446, 4.312, -13.606], [-8.401, 0.977, -13.649], [-2.077, 4.735, -13.74], [-4.285, 3.317, -12.995], [-7.86, 3.596, -12.95], [-0.196, 2.864, -12.784], [-10.229, 6.608, -12.02], [-6.426, 7.156, -11.76], [-2.064, 6.605, -11.739], [-8.142, 5.335, -10.842], [-4.21, 5.059, -10.787], [-12.28, 1.282, -10.141], [-12.187, 4.874, -10.201], [-9.453, 2.316, -10.149], [-4.258, 1.038, -9.791], [-6.3, 3.592, -9.854], [-2.361, 3.328, -9.769], [-2.005, 0.246, -8.159], [-6.382, 0.341, -8.109], [-10.445, -0.005, -8.19], [-10.417, 4.116, -8.064], [-6.282, 4.47, -7.435], [-2.013, 4.41, -7.484], [-8.446, 3.35, -6.581], [-8.459, 0.803, -6.704], [-4.168, 3.32, -6.532], [-4.143, 0.821, -6.614], [-12.34, 3.314, -6.576], [-12.471, 0.788, -6.663], [-4.17, 0.003, -4.214], [-4.17, 4.226, -4.214], [-12.511, 0.003, -4.214], [-12.511, 4.226, -4.214], [-8.341, 0.003, -4.214], [-8.341, 4.226, -4.214], [-6.256, 3.392, -3.01], [-6.256, 0.837, -3.01], [-2.085, 3.392, -3.01], [-2.085, 0.837, -3.01], [-10.426, 3.392, -3.01], [-10.426, 0.837, -3.01], [-2.085, 0.003, -0.602], [-2.085, 4.226, -0.602], [-10.426, 0.003, -0.602], [-10.426, 4.226, -0.602], [-6.256, 0.003, -0.602], [-6.256, 4.226, -0.602], [-4.17, 3.392, 0.602], [-4.17, 0.837, 0.602], [-12.511, 3.392, 0.602], [-12.511, 0.837, 0.602], [-8.341, 3.392, 0.602], [-8.341, 0.837, 0.602], [-12.511, 0.003, 3.01], [-12.511, 4.226, 3.01], [-8.341, 0.003, 3.01], [-8.341, 4.226, 3.01], [-4.17, 0.003, 3.01], [-4.17, 4.226, 3.01], [-2.085, 3.392, 4.214], [-2.085, 0.837, 4.214], [-10.426, 3.392, 4.214], [-10.426, 0.837, 4.214], [-6.256, 3.392, 4.214], [-6.256, 0.837, 4.214], [-10.45, -0.111, 6.514], [-10.321, 4.147, 6.748], [-6.406, -0.311, 6.403], [-6.228, 4.012, 6.714], [-2.055, -0.145, 6.435], [-2.034, 4.139, 6.647], [-4.144, 0.64, 7.778], [-12.455, 3.526, 7.94], [-0.061, 0.874, 7.875], [-3.98, 3.538, 8.266], [-8.413, 0.703, 7.925], [-8.29, 3.537, 8.383], [-6.23, 0.861, 9.507], [-2.283, 0.112, 9.765], [-10.892, 0.411, 10.06], [-5.901, 4.109, 10.241], [-0.347, 5.01, 10.238], [-8.437, 2.475, 11.174], [-8.288, 5.517, 11.061], [-4.188, 1.153, 11.284], [-0.51, 1.759, 11.148], [-11.136, 3.883, 12.052], [-2.617, 3.46, 11.508], [-5.273, 5.808, 12.61], [-5.695, 2.458, 13.099], [-9.154, 0.546, 13.51], [-8.245, 4.058, 13.78], [-2.581, 5.557, 13.288], [-0.33, 0.379, 13.479], [-11.454, 2.559, 14.381], [-6.396, 0.42, 14.569], [-3.033, 2.272, 14.147], [-1.217, 3.913, 15.16], [-6.963, 5.333, 16.418], [-11.19, 1.428, 16.79], [-10.478, 4.911, 15.811], [-4.248, 3.386, 16.507], [-3.649, 0.046, 15.526], [-7.661, 2.058, 16.327], [-0.556, -0.422, 16.064], [-8.297, 3.145, 19.437], [-8.809, -0.262, 19.07], [-2.097, 5.8, 18.319], [-2.244, 2.487, 19.357], [-11.51, 4.076, 19.168], [-11.878, 0.713, 20.0], [-5.175, 4.465, 19.662], [-5.344, 0.982, 18.727], [-10.469, 5.981, 22.46], [-10.021, 2.644, 22.427], [-3.637, -0.078, 21.82], [-4.189, 3.11, 22.776]]}, "structure_relaxed_in_r2scan": {"lattice_angstrom": [[0.0, 6.778, 0.0], [-12.511, 0.0, 0.0], [-0.652, -3.42, 37.495]], "species": ["Er", "Er", "Er", "Er", "S", "S", "S", "S", "S", "S", "Er", "Er", "Er", "Er", "Er", "Er", "S", "S", "Cd", "Cd", "Cd", "Cd", "Er", "Er", "Cd", "Cd", "Cd", "S", "S", "S", "Cd", "S", "Cd", "S", "Cd", "S", "Cd", "S", "Cd", "S", "Cd", "S", "Cd", "S", "Cd", "S", "Cd", "S", "Cd", "S", "Cd", "S", "Cd", "S", "Cd", "S", "Cd", "S", "Cd", "S", "Cd", "S", "Cd", "S", "Cd", "S", "Cd", "S", "Cd", "S", "Cd", "S", "Cd", "S", "Cd", "S", "Cd", "S", "S", "Cd", "S", "Cd", "S", "Cd", "Er", "Er", "Er", "Cd", "S", "Cd", "Cd", "S", "S", "Er", "Er", "Er", "Er", "Er", "Cd", "S", "Er", "S", "S", "S", "Er", "Er", "Er", "Er", "Er", "Er", "Er", "S", "Er", "Er", "Er", "Er", "Er", "Er", "Er", "Er", "Er", "Er", "Er", "Er"], "cartesian_positions_angstrom": [[-0.598, 1.265, -16.101], [-5.999, 4.213, -16.311], [-6.73, 1.132, -15.495], [-12.321, 5.214, -15.098], [-11.941, 0.704, -13.614], [-6.069, 5.459, -13.984], [-2.47, 1.699, -13.921], [-10.367, 4.342, -13.494], [-8.491, 0.885, -13.536], [-2.14, 4.885, -13.737], [-4.399, 3.407, -13.103], [-7.928, 3.464, -12.813], [-0.336, 3.045, -12.708], [-10.162, 6.567, -11.822], [-6.356, 6.999, -11.846], [-2.054, 6.737, -11.822], [-8.039, 5.277, -10.784], [-4.23, 5.081, -10.878], [-12.392, 1.287, -10.05], [-12.24, 4.872, -10.232], [-9.694, 2.494, -10.158], [-4.3, 1.102, -9.878], [-6.217, 3.558, -9.856], [-2.416, 3.357, -9.854], [-2.038, 0.278, -8.143], [-6.342, 0.375, -8.104], [-10.39, 0.066, -8.261], [-10.41, 4.16, -8.038], [-6.268, 4.467, -7.465], [-1.967, 4.396, -7.585], [-8.426, 3.367, -6.602], [-8.424, 0.821, -6.676], [-4.128, 3.343, -6.58], [-4.124, 0.825, -6.584], [-12.333, 3.307, -6.581], [-12.445, 0.786, -6.651], [-4.17, 0.003, -4.214], [-4.17, 4.226, -4.214], [-12.511, 0.003, -4.214], [-12.511, 4.226, -4.214], [-8.341, 0.003, -4.214], [-8.341, 4.226, -4.214], [-6.256, 3.392, -3.01], [-6.256, 0.837, -3.01], [-2.085, 3.392, -3.01], [-2.085, 0.837, -3.01], [-10.426, 3.392, -3.01], [-10.426, 0.837, -3.01], [-2.085, 0.003, -0.602], [-2.085, 4.226, -0.602], [-10.426, 0.003, -0.602], [-10.426, 4.226, -0.602], [-6.256, 0.003, -0.602], [-6.256, 4.226, -0.602], [-4.17, 3.392, 0.602], [-4.17, 0.837, 0.602], [-12.511, 3.392, 0.602], [-12.511, 0.837, 0.602], [-8.341, 3.392, 0.602], [-8.341, 0.837, 0.602], [-12.511, 0.003, 3.01], [-12.511, 4.226, 3.01], [-8.341, 0.003, 3.01], [-8.341, 4.226, 3.01], [-4.17, 0.003, 3.01], [-4.17, 4.226, 3.01], [-2.085, 3.392, 4.214], [-2.085, 0.837, 4.214], [-10.426, 3.392, 4.214], [-10.426, 0.837, 4.214], [-6.256, 3.392, 4.214], [-6.256, 0.837, 4.214], [-10.414, -0.069, 6.558], [-10.328, 4.181, 6.746], [-6.355, -0.345, 6.404], [-6.162, 3.986, 6.71], [-2.017, -0.107, 6.464], [-2.009, 4.178, 6.634], [-4.163, 0.601, 7.784], [-12.466, 3.59, 7.993], [-0.016, 0.929, 7.894], [-3.892, 3.573, 8.39], [-8.32, 0.742, 7.844], [-8.271, 3.6, 8.389], [-6.245, 0.859, 9.471], [-2.273, 0.286, 9.724], [-10.995, 0.45, 10.156], [-5.979, 4.125, 10.262], [-0.426, 5.163, 10.335], [-8.507, 2.462, 11.168], [-8.376, 5.532, 10.966], [-4.256, 1.143, 11.242], [-0.574, 1.88, 11.116], [-11.187, 4.018, 12.093], [-2.671, 3.518, 11.471], [-5.369, 5.834, 12.535], [-5.742, 2.464, 13.005], [-9.257, 0.484, 13.392], [-8.261, 4.147, 13.668], [-2.748, 5.625, 13.198], [-0.401, 0.318, 13.321], [-11.524, 2.506, 14.319], [-6.491, 0.43, 14.432], [-3.094, 2.327, 14.025], [-1.246, 3.998, 14.894], [-7.16, 5.474, 16.318], [-11.278, 1.402, 16.719], [-10.595, 4.892, 15.867], [-4.31, 3.535, 16.231], [-3.729, 0.091, 15.433], [-7.728, 2.167, 16.015], [-0.613, -0.387, 15.841], [-8.194, 3.169, 18.997], [-9.016, -0.232, 19.077], [-1.941, 5.679, 18.047], [-2.266, 2.438, 18.956], [-11.494, 3.797, 19.142], [-12.167, 0.356, 19.763], [-5.132, 4.674, 19.25], [-5.278, 1.174, 18.359], [-10.752, 5.583, 22.234], [-9.766, 2.083, 21.783], [-3.35, 0.029, 21.376], [-4.34, 3.102, 22.214]]}}, {"contact_face": "(10-11)", "contact_strains_percent": [-1.0, -5.8], "area_angstrom2": 84.8, "formula": "Cd46Er37S51", "electron_barrier_eV": -0.11, "hole_barrier_eV": 2.28, "interface_energy_J_per_m2": -4.39, "rough_electron_barriers_at_the_semiconductors_upper_and_lower_faces_from_the_field_in_its_middle_eV": [-0.51, 0.28], "depth_of_the_deepest_atom_whose_bonding_differs_from_the_bulks_angstrom": 4.7, "k_mesh": [4, 4, 1], "largest_force_eV_per_angstrom": 0.165, "relaxation_settled": false, "thickest_mixed_layer_angstrom": 7.5, "contact_atoms": 37, "contact_atoms_over_3.6_angstrom_from_the_semiconductors": 2, "structure_from_the_learned_potential": {"lattice_angstrom": [[4.17, 6.778, 0.0], [-8.341, 6.778, 0.0], [-0.47, 5.677, 39.915]], "species": ["Er", "Er", "Er", "Er", "Er", "S", "S", "S", "S", "Cd", "S", "Er", "Er", "Er", "S", "Er", "Er", "S", "S", "Cd", "Cd", "Cd", "Cd", "Er", "Cd", "Er", "S", "S", "Cd", "S", "Cd", "Cd", "S", "S", "Cd", "Cd", "S", "Cd", "S", "Cd", "S", "Cd", "S", "Cd", "S", "Cd", "S", "Cd", "S", "Cd", "S", "Cd", "S", "Cd", "S", "Cd", "S", "Cd", "S", "Cd", "S", "Cd", "S", "Cd", "S", "Cd", "S", "Cd", "S", "Cd", "S", "Cd", "S", "Cd", "S", "Cd", "S", "Cd", "S", "Cd", "S", "Cd", "S", "Cd", "S", "Cd", "S", "S", "Cd", "S", "Cd", "Cd", "Cd", "S", "S", "Er", "Cd", "Er", "S", "Cd", "Er", "Er", "S", "Er", "S", "Cd", "Er", "Cd", "Cd", "Cd", "S", "Er", "Er", "Er", "Er", "Er", "Er", "Er", "S", "S", "S", "S", "Er", "Er", "Er", "Er", "Er", "Er", "Er", "Er", "Er", "Er", "Er", "Er"], "cartesian_positions_angstrom": [[1.505, 6.383, -20.104], [-0.142, 2.634, -16.902], [-2.882, 9.93, -17.605], [-2.056, 6.7, -17.455], [4.243, 5.944, -15.991], [-1.615, 11.883, -16.258], [-0.248, 8.256, -16.027], [-0.994, 4.928, -15.756], [2.75, 3.588, -16.883], [0.727, 1.381, -14.324], [-3.663, 7.908, -15.507], [1.766, 8.097, -14.19], [-5.199, 9.803, -14.126], [-5.166, 6.163, -13.667], [2.195, 5.53, -14.029], [-0.19, 4.394, -13.231], [-1.812, 8.638, -13.722], [1.287, 2.518, -12.033], [-2.969, 11.082, -13.191], [-3.498, 3.655, -12.716], [0.149, 7.582, -11.614], [-4.236, 8.335, -11.498], [-2.48, 6.014, -11.744], [0.006, -0.283, -11.872], [0.626, 4.962, -10.254], [-1.865, 10.565, -10.548], [-1.916, 7.93, -9.927], [-5.962, 6.482, -10.576], [-4.933, 10.713, -10.039], [2.407, 7.594, -10.168], [-1.866, 3.419, -10.393], [-2.04, 6.72, -7.682], [-2.104, 10.896, -7.843], [2.002, 4.24, -7.816], [-6.204, 6.666, -7.883], [2.181, 6.815, -7.711], [-2.114, 4.181, -7.879], [-4.175, 3.378, -6.592], [0.064, 7.604, -6.597], [-4.207, 10.136, -6.574], [-4.191, 7.589, -6.657], [-0.082, 3.368, -6.577], [0.132, 0.832, -6.641], [0.0, 6.781, -4.214], [0.0, 4.226, -4.214], [-4.17, 6.781, -4.214], [-4.17, 4.226, -4.214], [0.0, 0.003, -4.214], [-4.17, 11.004, -4.214], [-2.085, 3.392, -3.01], [2.085, 7.615, -3.01], [-2.085, 10.169, -3.01], [-2.085, 7.615, -3.01], [2.085, 3.392, -3.01], [-6.256, 7.615, -3.01], [2.085, 6.781, -0.602], [2.085, 4.226, -0.602], [-2.085, 6.781, -0.602], [-2.085, 4.226, -0.602], [-6.256, 6.781, -0.602], [-2.085, 11.004, -0.602], [0.0, 3.392, 0.602], [0.0, 0.837, 0.602], [-4.17, 3.392, 0.602], [0.0, 7.615, 0.602], [-4.17, 10.169, 0.602], [-4.17, 7.615, 0.602], [0.0, 0.003, 3.01], [-4.17, 11.004, 3.01], [0.0, 6.781, 3.01], [0.0, 4.226, 3.01], [-4.17, 6.781, 3.01], [-4.17, 4.226, 3.01], [2.085, 3.392, 4.214], [-6.256, 7.615, 4.214], [-2.085, 3.392, 4.214], [2.085, 7.615, 4.214], [-2.085, 10.169, 4.214], [-2.085, 7.615, 4.214], [-6.343, 6.696, 6.568], [-2.116, 10.952, 6.616], [1.988, 6.809, 6.561], [2.05, 4.17, 6.729], [-1.968, 6.736, 6.55], [-2.087, 4.182, 6.657], [-0.065, 3.144, 7.708], [-4.166, 7.495, 7.658], [-0.011, 7.717, 7.829], [-4.215, 3.507, 7.9], [-0.02, 0.575, 8.011], [-4.027, 10.034, 8.03], [2.572, 5.261, 9.269], [0.247, 6.79, 10.332], [-0.434, 3.228, 10.307], [-4.203, 4.669, 10.248], [-3.446, 7.286, 10.172], [-3.632, 10.663, 10.754], [-0.068, 0.646, 10.915], [-5.736, 8.214, 11.514], [-1.274, 9.181, 11.416], [1.551, 4.037, 11.896], [-2.338, 3.66, 12.146], [2.293, 7.79, 12.902], [-5.517, 5.711, 12.596], [-2.87, 6.33, 12.785], [-4.148, 11.797, 13.346], [-0.297, 7.068, 13.45], [-0.664, 10.034, 14.192], [-0.146, 4.22, 14.399], [2.219, 5.686, 15.225], [-5.305, 7.215, 15.059], [-3.603, 8.807, 13.692], [2.591, 8.738, 15.538], [-3.258, 5.387, 15.443], [-2.924, 12.127, 16.142], [2.097, 2.814, 15.997], [-0.302, 5.906, 16.993], [-0.366, 9.421, 17.208], [-1.87, 7.689, 15.725], [-2.085, 3.767, 17.67], [4.553, 7.814, 17.208], [-4.976, 5.353, 17.826], [-5.689, 13.066, 18.499], [0.247, 14.499, 21.2], [-3.702, 8.164, 17.688], [-5.057, 10.502, 20.402], [-0.29, 6.47, 20.381], [-1.808, 10.19, 19.964], [-2.405, 13.744, 19.404], [-7.971, 10.132, 18.869], [1.691, 9.105, 20.296], [0.731, 11.574, 23.148], [-3.904, 9.675, 23.911], [-6.005, 13.239, 22.438]]}, "structure_relaxed_in_r2scan": {"lattice_angstrom": [[4.17, 6.778, 0.0], [-8.341, 6.778, 0.0], [0.358, 6.567, 39.803]], "species": ["Er", "Er", "Er", "Er", "Er", "S", "S", "S", "S", "Cd", "S", "Er", "Er", "Er", "S", "Er", "Er", "S", "S", "Cd", "Cd", "Cd", "Cd", "Er", "Cd", "Er", "S", "S", "Cd", "S", "Cd", "Cd", "S", "S", "Cd", "Cd", "S", "Cd", "S", "Cd", "S", "Cd", "S", "Cd", "S", "Cd", "S", "Cd", "S", "Cd", "S", "Cd", "S", "Cd", "S", "Cd", "S", "Cd", "S", "Cd", "S", "Cd", "S", "Cd", "S", "Cd", "S", "Cd", "S", "Cd", "S", "Cd", "S", "Cd", "S", "Cd", "S", "Cd", "S", "Cd", "S", "Cd", "S", "Cd", "S", "Cd", "S", "S", "Cd", "S", "Cd", "Cd", "Cd", "S", "S", "Er", "Cd", "Er", "S", "Cd", "Er", "Er", "S", "Er", "S", "Cd", "Er", "Cd", "Cd", "Cd", "S", "Er", "Er", "Er", "Er", "Er", "Er", "Er", "S", "S", "S", "S", "Er", "Er", "Er", "Er", "Er", "Er", "Er", "Er", "Er", "Er", "Er", "Er"], "cartesian_positions_angstrom": [[0.911, 5.575, -20.666], [-0.536, 1.854, -16.938], [-3.674, 10.11, -17.58], [-1.58, 7.161, -16.93], [4.284, 5.669, -14.979], [-1.816, 11.469, -16.013], [1.049, 7.755, -16.747], [-1.206, 4.514, -16.625], [2.042, 2.561, -17.29], [-0.579, 1.526, -13.983], [-3.854, 7.894, -15.81], [0.81, 7.515, -14.16], [-5.958, 9.254, -14.589], [-4.744, 6.102, -13.96], [1.757, 5.055, -14.597], [-0.758, 4.445, -13.969], [-2.354, 9.404, -14.136], [0.953, 2.786, -12.278], [-2.768, 11.761, -12.781], [-3.495, 3.539, -13.063], [0.474, 8.381, -11.098], [-4.266, 8.468, -11.692], [-1.82, 6.656, -12.266], [0.239, 0.357, -11.312], [1.305, 5.627, -11.567], [-1.928, 10.731, -10.393], [-1.871, 8.121, -9.947], [-5.751, 6.715, -10.206], [-5.1, 10.858, -10.279], [2.672, 8.228, -9.72], [-1.733, 4.085, -10.666], [-1.996, 6.932, -7.703], [-2.066, 11.002, -7.742], [2.076, 4.257, -7.869], [-6.172, 6.792, -7.682], [2.195, 6.769, -7.691], [-2.056, 4.436, -7.978], [-4.032, 3.482, -6.666], [0.128, 7.708, -6.556], [-4.227, 10.218, -6.62], [-4.117, 7.687, -6.555], [-0.06, 3.478, -6.697], [0.116, 0.919, -6.544], [0.0, 6.781, -4.214], [0.0, 4.226, -4.214], [-4.17, 6.781, -4.214], [-4.17, 4.226, -4.214], [0.0, 0.003, -4.214], [-4.17, 11.004, -4.214], [-2.085, 3.392, -3.01], [2.085, 7.615, -3.01], [-2.085, 10.169, -3.01], [-2.085, 7.615, -3.01], [2.085, 3.392, -3.01], [-6.256, 7.615, -3.01], [2.085, 6.781, -0.602], [2.085, 4.226, -0.602], [-2.085, 6.781, -0.602], [-2.085, 4.226, -0.602], [-6.256, 6.781, -0.602], [-2.085, 11.004, -0.602], [0.0, 3.392, 0.602], [0.0, 0.837, 0.602], [-4.17, 3.392, 0.602], [0.0, 7.615, 0.602], [-4.17, 10.169, 0.602], [-4.17, 7.615, 0.602], [0.0, 0.003, 3.01], [-4.17, 11.004, 3.01], [0.0, 6.781, 3.01], [0.0, 4.226, 3.01], [-4.17, 6.781, 3.01], [-4.17, 4.226, 3.01], [2.085, 3.392, 4.214], [-6.256, 7.615, 4.214], [-2.085, 3.392, 4.214], [2.085, 7.615, 4.214], [-2.085, 10.169, 4.214], [-2.085, 7.615, 4.214], [-6.341, 6.713, 6.608], [-2.133, 10.966, 6.613], [1.949, 6.738, 6.555], [1.997, 4.132, 6.728], [-2.022, 6.77, 6.588], [-2.121, 4.209, 6.634], [-0.133, 3.08, 7.675], [-4.182, 7.538, 7.689], [-0.02, 7.72, 7.792], [-4.235, 3.512, 7.921], [-0.109, 0.528, 7.966], [-4.004, 10.098, 8.128], [2.334, 5.105, 9.339], [0.045, 6.767, 10.284], [-0.508, 3.185, 10.271], [-4.131, 4.716, 10.243], [-3.703, 7.424, 10.266], [-3.813, 10.604, 10.88], [-0.34, 0.574, 10.788], [-6.137, 7.859, 11.292], [-1.345, 9.228, 11.351], [1.548, 3.645, 11.91], [-2.316, 3.845, 12.093], [2.131, 7.966, 12.755], [-5.629, 5.622, 12.608], [-2.973, 6.46, 12.742], [-4.323, 11.817, 13.342], [-0.305, 7.038, 13.372], [-0.567, 9.987, 14.18], [-0.137, 4.22, 14.268], [2.1, 5.714, 15.253], [-5.324, 7.258, 14.94], [-3.479, 8.901, 13.819], [2.593, 8.726, 15.363], [-3.263, 5.383, 15.329], [-2.997, 12.22, 16.061], [2.053, 2.812, 15.957], [-0.408, 5.936, 16.911], [-0.619, 9.49, 17.336], [-1.801, 7.735, 15.572], [-2.19, 3.626, 17.332], [4.503, 7.849, 17.15], [-5.145, 5.444, 17.771], [-5.674, 13.012, 18.292], [1.541, 14.821, 20.47], [-3.821, 8.027, 17.306], [-4.779, 10.284, 19.822], [0.1, 6.199, 20.282], [-1.442, 11.002, 20.484], [-2.293, 14.102, 19.425], [-8.058, 10.151, 18.736], [1.605, 9.07, 19.971], [1.786, 11.723, 22.513], [-3.359, 10.062, 23.409], [-5.21, 13.33, 22.063]]}}], "notes_on_the_results": {"notes": ["in cells 1 and 2 the two interfaces together are rich in the semiconductor's anions, as the search could choose among a face's endings and add atoms; a real contact with fewer to draw on could have another barrier", "the relaxation of cell 2 stopped before it had settled, so those values aren't a fully relaxed interface's", "at electron barriers under 0.18 eV the Fermi level is inside r²SCAN's own conduction band, whose electrons may hold the barrier up", "in all of its cells the two crystals have mixed, so the interface isn't abrupt: the barrier there is that of the mixed layer found, and not of the contact's own crystal and face, and the interface energy includes the heat of that reaction, as far as this thin cell and short search let it go", "the search could add or remove atoms at the chemical potentials given, as if from a reservoir, and the interface energy includes what that gained; had the two crystals been their only source, with pure elements left over, the same cells would give −3.76 J/m², or less if those elements reacted in turn", "in cells 1 and 2 the thin contact has sheared, changed its structure or lost its order, as most atoms in its middle have left its crystal's sites, and the interface energy includes what that gained", "the learned potential has this contact's own cell up to 4% from r²SCAN's, so its choice of cells, and the strain energy that the interface energy rests on, are less sure", "the calculated gap is 0.2 to 0.4 eV narrower than the measured one"]}, "run_times": ["structure search with the learned potential PET-MAD, 3 runs (124 to 134 atoms): 532 to 726 s each on 16 vCPUs (AMD EPYC, Intel Xeon).", "r²SCAN relaxation in our DFT code, 2 runs (124 to 134 atoms): 706 to 1,093 s each on 16 vCPUs (AMD EPYC).", "r²SCAN single point in our DFT code (124 atoms): 1,312 s on 16 vCPUs (Intel Xeon).", "r²SCAN single point in our DFT code (134 atoms): 321 s on 16 vCPUs (AMD EPYC)."]}